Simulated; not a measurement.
{"material": "amorphous Y₀.₆Al₀.₄O₁.₅ on InGaAs₂", "family": "amorphous insulators on silicon, germanium and other cubic channels", "design": {"channel": "InGaAs2", "host": "Y", "guest": "Al", "share": 0.4, "nitrogen": 0}, "what": "band alignment of amorphous Y₀.₆Al₀.₄O₁.₅ and InGaAs₂(001), as the mean of 10 stacks", "method": "A stack is periodic, with two abrupt interfaces on InGaAs₂(001), and has no native oxide, interlayer, hydrogen or fixed charge. Both of the channel's faces end in Ga and In. The insulator has just enough extra anions to take the electrons of the faces' cut bonds. The channel is an unstrained, ordered cell of eight atoms, and not a random alloy. The insulator was melted and quenched between the faces by the learned potential PET-MAD, with every mass set to 25 u, under restraints that keep the channel whole, its back bonds free of anions, the anions apart and the film unpolarised. Then r²SCAN relaxed it for up to about eight steps at one k-point, with the channel's inner planes held, and lined up the two sides by the potentials at their atoms. The insulator's edges are medians over 6 cells of the glass alone, which PET-MAD quenched and r²SCAN relaxed. They are from PBE0 with 1/ε∞ of exact exchange, in one snapshot of PET-MAD's zero-point and 300 K vibrations. The channel's edges are HSE06's at r²SCAN's lattice, with the valence edge raised as spin–orbit coupling raises r²SCAN's. The code is our DFT code, but for the channel's lattice and spin–orbit shift and the glass's ε∞, which are VASP's. The optical permittivity is from r²SCAN in VASP.", "check_against_measurements": {"summary": "This method failed its check, against internal photoemission from one group on 12 channels and photoemission from seven groups on silicon. Between channels, a change in the insulator's conduction edge over the channel's valence edge was 0.68 eV off (root mean square), where 0.5 was allowed and predicting no change gives 0.70. A change of insulator was 0.69 eV off for electrons, against 0.64, and 0.87 for holes, against 0.92. Without silica, both were about twice as far off as predicting no change. Against internal photoemission, the conduction edges of insulators other than silica lay 0.5 eV too low on silicon, on average, and 0.5 eV too high on germanium. Barriers for holes were 0.7 eV too high on average, and Al₂O₃'s and HfO₂'s on silicon 0.9 to 2.3 eV too high. Nine of the alloy channels weren't compared, SiGe among them. The channel's gap, which the barrier for electrons subtracts, is unchecked, as are the density, the permittivity and the bonds.", "properties": {}}, "caveats": ["The potential feels no long-range field, and it sets where the ions near the interface end up, and so the interface's dipole. Melting eight pairs again in r²SCAN moved their mean barriers by up to 0.7 eV, and the standard errors leave that out.", "A stack has a gap if r²SCAN gives it over 0.3 eV at its one k-point. The others are averaged in, and the mean is unsound if they are the majority.", "By our own rule, a cell is partly crystallised if its cations' strongest Bragg peak is over half a perfect crystal's. Glassy ones have 0.15 to 0.4 of it, and some lie between.", "The hybrid's gaps of these glasses can miss those of real films by about 2 eV either way. Silica's is 9.9 eV against a measured 8.9 (Afanas'ev and Stesmans, 2000)."], "percent_of_stacks_with_a_gap": 100.0, "channel_gap_ev": 0.52, "values": {"electron_barrier_ev": 2.941, "hole_barrier_ev": 2.744, "insulator_gap_ev": 6.206, "density_g_cm3": 4.285, "optical_permittivity": 3.353}, "standard_errors_of_sampling": {"electron_barrier_ev": 0.15, "hole_barrier_ev": 0.155, "insulator_gap_ev": 0.107, "density_g_cm3": 0.037, "optical_permittivity": 0.024}, "standard_deviation_between_stacks_ev": 0.414, "with_the_glass_edges_from": {"r2scan": {"electron_barrier_ev": 2.294, "hole_barrier_ev": 1.518}, "hse06": {"electron_barrier_ev": 2.541, "hole_barrier_ev": 2.279}, "dielectric_dependent_pbe0_at_rest": {"electron_barrier_ev": 3.024, "hole_barrier_ev": 2.99}}, "partly_crystallised_but_counted_with_the_rest": {"stacks": "0 of 10", "cells_of_the_glass": "0 of 6"}, "definitions": "The barrier for holes is the channel's valence edge less the insulator's, and that for electrons is the insulator's conduction edge less the channel's. By our own rule, the glass's valence edge passes over one filled level for every 20 anions, which in oxides usually puts it 0.2 to 0.7 eV under the highest, and with nitrogen can put it further. Its conduction edge passes over up to as many empty levels that are spread over fewer than ten atoms.", "run_times": ["r²SCAN and HSE06 on the channel's crystal in our DFT code (8 atoms): 279 s on 16 vCPUs (AMD EPYC).", "melt, quench and vibrations of the glass with PET-MAD, 6 runs (105 atoms): 1,989 to 2,184 s each on 4 vCPUs (AMD EPYC).", "r²SCAN relaxation of the glass in our DFT code, 6 runs (105 atoms): 94 to 702 s each on 16 vCPUs (AMD EPYC, Intel Xeon).", "levels of the glass in our DFT code, once with HSE06 and twice with dielectric-dependent PBE0, 6 runs (105 atoms): 182 to 399 s each on 16 vCPUs (AMD EPYC, Intel Xeon).", "melt and quench of the insulator on the channel with PET-MAD, 10 runs (250 atoms): 580 to 1,477 s each on 16 vCPUs (AMD EPYC, Intel Xeon).", "r²SCAN relaxation of the stack in our DFT code, 10 runs (250 atoms): 244 to 751 s each on 16 vCPUs (AMD EPYC, Intel Xeon)."]}